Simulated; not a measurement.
{"property": "core-level binding energies and their shifts (XPS)", "surface": "bare Rh(111)", "species": "H2O (water), adsorbed whole. Its O is bonded to 1 Rh of the surface.", "structure_from": "r²SCAN+rVV10 in our DFT code relaxed it, after a search with a learned potential. It's the lowest structure found in which the adsorbate stays whole, and its reactions, which may lead lower, weren't searched for. In that functional it lies at -0.64 eV from the clean slab and the free adsorbate.", "series": ["Core levels after adsorption of the hydrides of C, N, O and F on bare Rh(111), changing the element", "Core levels after adsorption of the hydrides of group 16 on bare Rh(111), changing the element", "Core levels after adsorption of water and the alcohols, ROH, on bare Rh(111), changing the group R", "Core levels after adsorption of OHx on bare Rh(111), changing the number of H", "Core levels after adsorption of oxidants on bare Rh(111), changing the oxidant", "Core levels after adsorption of H2O on the close-packed faces of bare metals, changing the metal"], "slab": "The slab was cut from the bulk crystal, with 4 atomic layers. The lowest 2 are held at the bulk's places. Here its cell has 64 Rh, O and 2 H in all, on 0.99 nm², which makes 1.01 of the added species per nm².", "definition": "A binding energy is the energy that takes one electron out of that atom's core shell, with the other electrons relaxed and the nuclei held, as in the main line of an X-ray photoelectron spectrum (XPS). It counts from the Fermi level. For a shift from a gas, the clean face's work function is added. A shift is this line less the other, so that a positive one is a higher binding energy. Its initial-state part is the change in the depth of the shell's Kohn–Sham level without a hole, and its final-state part is the rest, which is negative where the hole is better screened. Satellites, multiplets and vibrations are left out.", "method": "Plane-wave PAW DFT in VASP 6.6.1, in r²SCAN, RPBE and PBEsol, all on that one structure, with a cutoff of 450 eV, real-space projectors, Gaussian smearing of 0.15 eV, a Γ-centred 3×3 mesh, and the Coulomb kernel cut off across the vacuum. The PAW files are Rh, O and H. Each energy is the difference of two self-consistent total energies, with and without the hole (ΔSCF). The hole is spherical and has no spin, and the rest of the core is frozen. The runs have no spin. The electron goes to the Fermi level. Our own classical correction, for a charge and its mirror image with the calculated dipole, takes out the repulsion of the hole's periodic images. Charges are Bader's, from critic2, and count the hole's own. They're only a rough guide to a shift, since a hole makes its atom's basin swell, and the border between two atoms of one element moves easily. So a species' gain of Bader electrons overstates what the hole draws from the slab, most of all where its atom is bonded to the surface. A bond here is a distance within about 0.4 Å of the sum of two covalent radii.", "scale": "The calculation gives only differences, so each functional is made to match one measured line of each element, which no shift depends on: O 1s at 539.9 eV in H2O gas (as given by Ozaki et al., 2016); Rh 3d5/2 at 307.2 eV from the Fermi level in rhodium (as given by the X-Ray Data Booklet).", "known_errors": "Our lab check was on faces of metals, clean and with atoms or small molecules. r²SCAN missed 19 measured shifts of the substrate's own top atoms by 0.07 eV on average, or 20% of their mean size (RPBE by 0.06 eV and PBEsol by 0.06 eV), and by 0.1 at most, and had the right sign in 15 of the 15 of 0.2 eV or more. It missed 34 binding energies by 0.20 eV on average, or 0.05% (RPBE by 0.26 eV and PBEsol by 0.27 eV), and by 0.7 at most. In a change of those from one species or surface to another it missed by 0.29 eV, or 23% of the changes' mean size. That met our own marks. On the molecules by which we chose the PAW files, r²SCAN's shifts differed on average from those of all-electron PySCF, whose whole core relaxes, by 0.03 eV for O (2%; 8 molecules; 0.05 eV in the final-state part alone). No all-electron calculation has tested the frozen core of Rh. In tests on Al, Cu or Ru, a line moved by 0.02 eV on average and 0.07 at most with the holes twice as far apart, at the same coverage (6 holes, in PBEsol); by 0.01 eV on average and 0.02 at most with a finer k-mesh (6 holes, in PBEsol); by 0.04 eV on average and 0.14 at most with a cutoff of 600 eV and exact projectors (6 holes, in r²SCAN). At the top of a tall species the holes' distance moved one by 0.11 eV. No thicker slab of a metal was tested. No shift of a surface species from a free molecule was checked against measurements, and such a one also has the error of the face's vacuum level. The lines are for this coverage, and include the field of the species in the other cells. In three PBEsol tests outside metals, a quarter of the coverage moved a line by 0.14 to 0.37 eV, or 14 to 27% of the species' change to the vacuum level. A line also depends on its structure: bonds 0.02 Å shorter moved one molecule's Hf 4f by 0.22 eV.", "substrate": {"about": "Its own lines are of a hole in a supercell of 64 atoms of the bulk crystal, at the slab's calculated lattice. The scales' crystals have lattices of their own, so even a pure metal's line can differ a little from the one that sets its scale.", "binding_energy_eV": {"Rh 3d5/2": {"r²SCAN": 307.22, "RPBE": 307.22, "PBEsol": 307.22}}, "clean_face's_work_function_eV": {"r²SCAN": 5.14, "RPBE": 4.97, "PBEsol": 5.29}, "work_function_with_the_species_in_r²SCAN_eV": 4.63}, "lines": [{"line": "O 1s", "atom": "O1", "which_is": "O in H2O, bonded to 2 H, and to Rh of the surface", "atoms_like_it_with_itself": 1, "bond_lengths_ang": {"H": [0.97, 0.97], "surface Rh": [2.24]}, "height_over_the_clean_face's_outermost_heavy_atom_ang": 2.3, "binding_energy_eV": {"r²SCAN": 533.15, "RPBE": 533.07, "PBEsol": 533.0}, "shifts": [{"from": "free H2O's O bonded to 2 H", "eV": {"r²SCAN": -1.61, "RPBE": -1.86, "PBEsol": -1.61}, "initial-state_part_in_r²SCAN_eV": 2.36, "final-state_part_in_r²SCAN_eV": -3.97}], "in_r²SCAN": {"bader_charge_without_and_with_the_hole_e": [-1.23, -0.99], "species'_gain_of_bader_electrons_with_the_hole": 0.5, "correction_for_the_hole's_images_already_included_eV": -0.01}}, {"line": "Rh 3d5/2", "atom": "Rh2", "which_is": "surface Rh bonded to 9 Rh, and to O of the species", "atoms_like_it_with_itself": 1, "bond_lengths_ang": {"Rh": "2.68 to 2.70", "species O": [2.24]}, "height_over_the_clean_face's_outermost_heavy_atom_ang": 0.1, "binding_energy_eV": {"r²SCAN": 307.02, "RPBE": 306.98, "PBEsol": 307.0}, "shifts": [{"from": "the substrate's own line", "eV": {"r²SCAN": -0.2, "RPBE": -0.24, "PBEsol": -0.22}, "initial-state_part_in_r²SCAN_eV": -0.26, "final-state_part_in_r²SCAN_eV": 0.06}], "in_r²SCAN": {"bader_charge_without_and_with_the_hole_e": [0.1, -0.03], "correction_for_the_hole's_images_already_included_eV": 0.0}}], "agreement_of_the_functionals": {"shifts_whose_sign_they_agree_on": 2, "shifts_whose_sign_they_disagree_on": 0, "their_mean_span": "0.14 eV, or 16% of the shifts' mean size"}, "clean_face's_top_atoms'_binding_energies_in_r²SCAN_eV": ["Rh bonded to 9 Rh, 0.0 Å deep: 306.79", "Rh bonded to 12 Rh, 2.2 Å deep: 307.41"], "structure": {"about": "In Å, with z along the outward normal. The atoms with lines are numbered, and the rest of the species and the slab's nearest atoms follow.", "cell_ang": [[10.714, 0.0, 0.0], [-5.357, 9.279, 0.0], [0.0, 0.0, 19.0]], "atoms": ["O1 0.00 0.00 0.00", "Rh2 0.06 0.03 -2.24", "H -0.87 0.37 0.20", "H -0.07 -0.95 0.19", "Rh 1.39 0.80 -4.44", "Rh -1.28 0.80 -4.45", "Rh 0.05 -1.51 -4.45", "Rh 2.75 0.03 -2.31", "Rh 1.40 2.36 -2.31", "Rh -1.30 2.36 -2.31", "Rh 1.40 -2.31 -2.31", "Rh -2.64 0.03 -2.31", "Rh -1.30 -2.30 -2.32"]}, "run_times": ["the ground state of a slab in VASP, in PBEsol and then RPBE and then r²SCAN (67 atoms): 1,503 s on 16 vCPUs (AMD EPYC).", "a core hole of a slab in VASP, in PBEsol and then RPBE and then r²SCAN, 2 runs (67 atoms): 1,818 to 1,842 s each on 16 vCPUs (AMD EPYC)."]}